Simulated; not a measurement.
{"title": "BCl* → B* + Cl*, bridging neighbouring atoms of two dimers in one row (Si and Si) on Si(001)-2×1", "sort": "decomposition of an adsorbed fragment", "process": "epitaxy on Si from the vapour, or its doping, pretreatment or contamination", "equation": "BCl* → B* + Cl*", "surface": "Si(001)-2×1: rows of dimers, eight to a cell. It is clean but for the reacting site. The site is neighbouring atoms of two dimers in one row (Si and Si), which the group bridges. In the equation, * marks a group on the surface.", "series": [{"series": "decomposition of an adsorbed fragment, as the reaction changes (crystal: Si; face: (001)-2×1; cover of the other sites: none; bridging neighbouring atoms of two dimers in one row (Si and Si))", "what_changes": "the reaction", "here": "BCl* → B* + Cl*"}, {"series": "decomposition of an adsorbed fragment, as the site changes (reaction: BCl* → B* + Cl*; crystal: Si; face: (001)-2×1; cover of the other sites: none)", "what_changes": "the site", "here": "bridging neighbouring atoms of two dimers in one row (Si and Si)"}, {"series": "decomposition of an adsorbed fragment, as the crystal changes (reaction: BCl* → B* + Cl*; face: (001)-2×1; cover of the other sites: none; site: neighbouring atoms of two dimers in one row, bridged)", "what_changes": "the crystal", "here": "Si, bridging neighbouring atoms of two dimers in one row (Si and Si)"}, {"series": "decomposition of an adsorbed fragment, as the crystal changes (reaction: BCl* → B* + Cl*; face: (001)-2×1; cover of the other sites: none; strain: that of growth on Si; bridging neighbouring atoms of two dimers in one row (Si and Si))", "what_changes": "the crystal", "here": "Si"}, {"series": "decomposition of an adsorbed fragment, as the top layers change (reaction: BCl* → B* + Cl*; crystal: Si; face: (001)-2×1; cover of the other sites: none; site: neighbouring atoms of two dimers in one row, bridged)", "what_changes": "the top layers", "here": "the crystal's own, bridging neighbouring atoms of two dimers in one row (Si and Si)"}], "method": {"slab": "The slab has 7 atomic layers, and was built at the bulk's r²SCAN+rVV10 lattice constants. Its lowest two layers are held, as is the underside's ending of H. The top's reconstruction and cover were chosen, and weren't tested against others. For this record DFT relaxed all but the 64 held atoms of the slab's 146 (BSi₁₁₂H₃₂Cl), in a periodic cell of 15.37 by 15.37 Å at 90° (2.36 nm²) that is 22.5 Å high.", "dft": "Plane-wave PAW DFT in our DFT code, with a cutoff of 510 eV (around which the plane waves fade out), the single k-point (0.25, 0.25), Gaussian smearing of 0.02 eV and a dipole correction. Structures were converged on r²SCAN+rVV10's own forces, to 0.03 eV/Å unless a doubt says otherwise, by our optimiser, in which a learned potential only chooses the next point. Each energy is then a single point with a search for lower electronic states, magnetic ones included. The values in HSE06-D3(BJ), rev-vdW-DF2 and RPBE are such single points on r²SCAN+rVV10's structures, and not those methods' own minima or saddles. RPBE has no dispersion term, so can put a state that dispersion binds, as it does a large adsorbed molecule, far too high.", "search": "Paths were searched with the potential PET-MAD (PET-MAD-S 1.6, learned from r²SCAN without spin), with D3(BJ) added. From 4 choices of reacting atoms it relaxed 112 poses with the bonds half made, tried to climb from 16 of them to saddles, and drove the bonds from 10 other starts, and found 15 paths, repeats included. The choices were of these sorts: the group's Cl moves to a surface Si atom that is bonded to its site; the group's Cl moves to a surface Si atom that is three or more bonds from its site. 4 of the lowest paths were then tried in DFT. The record gives one that runs downhill from the gas if there is one, and otherwise the lowest, preferring those without side reactions. Each saddle has a negative curvature in DFT, and was followed down on both sides. A lower path, or another reaction altogether, may exist.", "zero_point_terms": "They are harmonic, from the vibrations of 8 atoms at and around the reacting bonds, with all the others held. Each is for r²SCAN+rVV10's own states, and needn't suit a method whose value is between others.", "warnings": "The optimiser's points go through the program's interface for dynamics, which can warn of a trajectory's energy whenever the search jumps to an unrelated structure. A real change of electronic state at a given structure shows against its single point, and is then listed as a doubt."}, "known_errors": ["This sort of step missed our check against measurements. Against a barrier that we estimated from the measured lifetime of SiH₃ on Si(001) and an assumed prefactor, with zero-point terms added and the lowest of our mechanisms, r²SCAN+rVV10 was 0.34 eV too low (36% of its size). On the same structures the error was 0.34 eV (37%) in HSE06-D3(BJ), 0.53 eV (56%) in rev-vdW-DF2, 0.40 eV (43%) in RPBE.", "In 94 random steps of this kind, a second search with two to four times the tries found a path more than 0.1 eV lower, or one with no barrier, in 6, where barriers averaged 1.0 eV. Six slower ones hadn't ended, and neither search can find a mechanism that wasn't among its routes.", "On our structures, mostly of non-metals, VASP's single points repeated 133 of r²SCAN+rVV10's barriers to 0.008 eV on average (1% of their mean size), and 159 reaction energies to 0.012 eV (1%). A finer k-mesh moved such values by under 0.01 eV on average (under 1%), and by 0.17 eV at most.", "Energies are electronic ones, extrapolated to no smearing, with no zero-point, thermal or entropy terms and no spin–orbit coupling. They hold for this slab and coverage, and the slab's size wasn't varied for this case."], "doubts": ["Some of these results are doubtful; see the notes after them."], "reacting_bonds": {"site_and_mechanism": "the group's Cl moves to a surface Si atom that is bonded to its site", "bonds_to_form": ["Cl146–Si12"], "bonds_to_break": ["B145–Cl146"]}, "outcome": "One saddle was found on the path.", "values": [{"quantity": "barrier", "definition": "The energy of the saddle less that of the surface before the step. The path itself starts 0.13 eV above the latter, and no barrier between those two was calculated.", "eV": {"r²SCAN+rVV10": 1.39, "HSE06-D3(BJ)": 1.47, "rev-vdW-DF2": 1.09, "RPBE": 1.07}, "agreement": "The slab's 3 methods with dispersion span 0.38 eV, or 27% of r²SCAN+rVV10's value.", "zero_point_term_to_add_eV": {"r²SCAN+rVV10": -0.04}}, {"quantity": "reverse barrier", "definition": "The energy of the saddle less that of the path's end.", "eV": {"r²SCAN+rVV10": 1.22, "HSE06-D3(BJ)": 1.15, "rev-vdW-DF2": 1.08, "RPBE": 1.13}, "agreement": "The slab's 3 methods with dispersion span 0.14 eV, or 11% of r²SCAN+rVV10's value.", "zero_point_term_to_add_eV": {"r²SCAN+rVV10": -0.03}}, {"quantity": "reaction energy", "definition": "The energy of the path's end less that of the surface before the step. It's negative where the step releases energy. The product is the minimum in which this path ends, and may not be the lowest.", "eV": {"r²SCAN+rVV10": 0.17, "HSE06-D3(BJ)": 0.32, "rev-vdW-DF2": 0.02, "RPBE": -0.06}, "agreement": "The slab's 3 methods with dispersion agree on the sign, and span 0.30 eV, or 176% of r²SCAN+rVV10's value. RPBE, without dispersion, has the opposite sign to r²SCAN+rVV10.", "zero_point_term_to_add_eV": {"r²SCAN+rVV10": -0.01}}], "rate_constants": {"about": "log₁₀ of rates in s⁻¹ over one saddle at one site, by harmonic transition-state theory. Each takes its method's energies, and r²SCAN+rVV10's quantum vibrations of the atoms that the zero-point terms cover, with those under 50 cm⁻¹ raised to that. The spread is that of the methods with dispersion. It isn't the whole error, since tunnelling, other paths, anharmonic motion and the other atoms' entropy are left out. None is given where a barrier is too low for the theory, or from a molecule that the method binds by under 3kT. They haven't been checked against measurements, and aren't rates of growth or etching.", "tables": [{"of": "From the surface before the step over the saddle.", "rates": [{"celsius": 400, "log10_per_second": {"r²SCAN+rVV10": 2.5, "HSE06-D3(BJ)": 2.0, "rev-vdW-DF2": 4.8, "RPBE": 4.9}, "spread_in_decades": 2.8}, {"celsius": 600, "log10_per_second": {"r²SCAN+rVV10": 4.9, "HSE06-D3(BJ)": 4.5, "rev-vdW-DF2": 6.6, "RPBE": 6.8}, "spread_in_decades": 2.1}, {"celsius": 800, "log10_per_second": {"r²SCAN+rVV10": 6.4, "HSE06-D3(BJ)": 6.0, "rev-vdW-DF2": 7.8, "RPBE": 7.9}, "spread_in_decades": 1.8}, {"celsius": 1000, "log10_per_second": {"r²SCAN+rVV10": 7.4, "HSE06-D3(BJ)": 7.1, "rev-vdW-DF2": 8.6, "RPBE": 8.7}, "spread_in_decades": 1.5}]}, {"of": "Backwards from the path's end over the saddle.", "rates": [{"celsius": 400, "log10_per_second": {"r²SCAN+rVV10": 3.5, "HSE06-D3(BJ)": 4.0, "rev-vdW-DF2": 4.5, "RPBE": 4.2}, "spread_in_decades": 1.0}, {"celsius": 600, "log10_per_second": {"r²SCAN+rVV10": 5.6, "HSE06-D3(BJ)": 6.0, "rev-vdW-DF2": 6.4, "RPBE": 6.1}, "spread_in_decades": 0.8}, {"celsius": 800, "log10_per_second": {"r²SCAN+rVV10": 6.9, "HSE06-D3(BJ)": 7.2, "rev-vdW-DF2": 7.5, "RPBE": 7.3}, "spread_in_decades": 0.6}, {"celsius": 1000, "log10_per_second": {"r²SCAN+rVV10": 7.8, "HSE06-D3(BJ)": 8.0, "rev-vdW-DF2": 8.3, "RPBE": 8.1}, "spread_in_decades": 0.5}]}]}, "notes": ["A separate search over sites and conformers found no product of this equation alone that lies more than 0.05 eV below this path's.", "HSE06-D3(BJ)'s values are less sure, since the program warned of the surface before the step, the saddle and the path's end (dispersion reference change)."], "states": {"about": "All of these are r²SCAN+rVV10's, unless a key names another method. An atom's number is its place in the cell, and a bonded neighbour is any atom within about 1.3 times the sum of the covalent radii, which at a saddle can be a mere contact. Energies count from the surface before the step, with any arriving gas far away. An imaginary wavenumber is from DFT's curvature along a direction that the optimiser's model gave, so its size is a lower limit. Bader's charges are left out where their basins were doubtful, and on a slab with covalent bonds between like atoms, where their signs can mislead. Löwdin's are on another scale, and are too positive by the electrons that their orbitals miss, as their mean shows. Atoms' moments are Hirshfeld's. A slab's gap and edges are those of the whole thin slab at its k-points, surface states and underside included, so they aren't the material's own. Those points omit Γ, so they can overstate even the slab's gap, and serve only to compare states. The dipole is the whole cell's, and is positive where its positive end is on top.", "in_order": [{"state": "the surface before the step", "is": "a minimum", "energy_eV": 0.0, "lengths_Å": {"Cl146–Si12": 5.42, "B145–Cl146": 1.79}, "bonded_neighbours_Å": {"Si12": "Si28 2.32, Si24 2.34, Si11 2.37", "B145": "Cl146 1.79, Si11 2.02, Si15 2.04, Si27 2.26", "Cl146": "B145 1.79"}, "loewdin_charges_e": {"Si12": 0.05, "B145": -0.33, "Cl146": -0.01, "mean of all atoms": 0.04}, "moments_muB": {"cell": 0.0, "Si16": -0.55, "Si12": 0.55}, "gap_eV": {"r²SCAN+rVV10": 0.56, "HSE06-D3(BJ)": 0.91}, "band_edges_from_the_vacuum_eV": {"r²SCAN+rVV10": {"highest_filled": -5.25, "lowest_empty": -4.69}, "HSE06-D3(BJ)": {"highest_filled": -5.4, "lowest_empty": -4.49}}, "dipole_e_Å": -0.31}, {"state": "the path's start", "is": "a minimum", "energy_eV": 0.13, "lengths_Å": {"Cl146–Si12": 5.39, "B145–Cl146": 1.79}}, {"state": "the saddle", "is": "a saddle", "energy_eV": 1.39, "lengths_Å": {"Cl146–Si12": 2.3, "B145–Cl146": 2.14}, "angles_deg": {"B145–Cl146–Si12": 77}, "imaginary_wavenumber_per_cm": 184, "bonded_neighbours_Å": {"Si12": "Cl146 2.30, Si28 2.34, Si11 2.39, Si24 2.41", "B145": "Si11 1.99, Si15 2.06, Cl146 2.14", "Cl146": "B145 2.14, Si12 2.30"}, "loewdin_charges_e": {"Si12": 0.33, "B145": -0.22, "Cl146": -0.01, "mean of all atoms": 0.04}, "gap_eV": {"r²SCAN+rVV10": 0.55, "HSE06-D3(BJ)": 0.9}, "dipole_e_Å": -0.24}, {"state": "the path's end", "is": "a minimum", "energy_eV": 0.17, "lengths_Å": {"Cl146–Si12": 2.07, "B145–Cl146": 4.24}, "bonded_neighbours_Å": {"Si12": "Cl146 2.07, Si28 2.34, Si24 2.37, Si11 2.43", "B145": "Si15 1.92, Si11 1.95, Si27 2.11", "Cl146": "Si12 2.07"}, "loewdin_charges_e": {"Si12": 0.4, "B145": -0.33, "Cl146": -0.22, "mean of all atoms": 0.04}, "gap_eV": {"r²SCAN+rVV10": 0.57, "HSE06-D3(BJ)": 0.91}, "dipole_e_Å": -0.44}]}, "structures": {"about": "Positions in Å of the reacting groups and the atoms that hold them, with the vacuum along +z. The slab is periodic in its plane, so two bonded atoms may be printed a cell apart. The minima and saddles are r²SCAN+rVV10's.", "the path's start": "Si11 8.46 7.88 15.02; Si12 10.73 7.76 14.48; Si15 8.59 11.32 15.01; Si24 11.45 5.66 13.80; Si27 7.80 9.62 13.48; Si28 11.53 9.78 13.75; B145 7.70 9.65 15.71; Cl146 6.04 9.62 16.36", "the saddle": "Si11 8.27 7.83 14.77; Si12 10.66 7.86 14.77; Si15 8.70 11.19 15.06; Si24 11.39 5.74 13.89; Si27 7.81 9.66 13.45; Si28 11.45 9.77 13.68; B145 8.68 9.35 15.99; Cl146 10.47 8.64 16.91", "the path's end": "Si11 8.47 7.84 14.97; Si12 10.89 7.75 14.92; Si15 8.54 11.40 15.01; Si24 11.39 5.73 13.81; Si27 7.86 9.63 13.46; Si28 11.45 9.72 13.78; B145 8.01 9.64 15.56; Cl146 11.57 7.76 16.88"}, "notes_on_the_results": {"doubts": ["A further relaxation, which began with an unpaired electron on each lone dangling bond, lowered the surface before the step by 0.22 eV in r²SCAN+rVV10, and the values use that form. The way to it wasn't calculated, and any other state with two such bonds may be too high by about as much.", "As relaxed, the path's start differs from the surface as it was built and described: it has gained 1 Si–B bond."]}, "run_times": ["relaxations with the learned potential PET-MAD and D3(BJ) (146 atoms): 64 s on 8 vCPUs (Intel Xeon).", "r²SCAN+rVV10 relaxation in our DFT code, with the learned potential PET-MAD choosing the steps, 11 runs (146 to 148 atoms): 59 to 788 s each on 16 vCPUs (AMD EPYC, Intel Xeon).", "r²SCAN+rVV10 single point in our DFT code, with a search for lower electronic states, 13 runs (146 atoms): 132 to 680 s each on 16 vCPUs (AMD EPYC, Intel Xeon).", "search for the step's paths with the learned potential PET-MAD and D3(BJ) (146 atoms): 1,780 s on 16 vCPUs (Intel Xeon).", "r²SCAN+rVV10 search for saddles and their ends in our DFT code, with the learned potential PET-MAD choosing the steps (146 atoms): 1,965 s on 16 vCPUs (Intel Xeon 6975P-C).", "rev-vdW-DF2 single point in our DFT code, with a search for lower electronic states (146 atoms): 273 s on 16 vCPUs (Intel Xeon).", "RPBE single point in our DFT code, with a search for lower electronic states (146 atoms): 303 s on 16 vCPUs (Intel Xeon).", "HSE06-D3(BJ) single point in our DFT code, with a search for lower electronic states (146 atoms): 1,094 s on 16 vCPUs (Intel Xeon).", "rev-vdW-DF2 single points on 2 structures in our DFT code, with a search for lower electronic states (146 atoms): 397 s on 16 vCPUs (Intel Xeon).", "RPBE single points on 2 structures in our DFT code, with a search for lower electronic states (146 atoms): 248 s on 16 vCPUs (Intel Xeon).", "HSE06-D3(BJ) single points on 2 structures in our DFT code, with a search for lower electronic states (146 atoms): 953 s on 16 vCPUs (AMD EPYC).", "r²SCAN+rVV10 force constants by finite differences in our DFT code, 3 runs (146 atoms): 461 to 1,861 s each on 16 vCPUs (AMD EPYC).", "search for the lowest product with the learned potential PET-MAD and D3(BJ) (146 atoms): 490 s on 16 vCPUs (AMD EPYC)."]}